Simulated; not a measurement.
{"formula": "La3Pd4Ge2Si2", "space_group": "Immm", "property": "optical response and colour of a metal", "method": {"name": "r²SCAN", "program": "dft", "known_error": "In our tests on 21 metals, its reflectance near 633 nm missed the measured one by 4 percentage points in the median, but by 19 to 28 in copper, TiN and AuAl₂, and in an earlier test by 38 in VN."}, "notes": ["The spectrum is that of independent particles, without local fields or spin–orbit coupling. The free electrons' damping isn't calculated, but taken as 0.1 eV. The transitions between bands are smeared by 0.1 eV, and their lifetimes, which would smooth peaks and dips, are left out.", "A reflectance is a flat surface's at normal incidence, and the colour is that of its mirror reflection in daylight. They and ε are means over polarisations. The film is free-standing and has that mean ε, and the sunlight is AM1.5G. The sphere is far smaller than the wavelength, and a value for a range is a mean over photon energy. The dip is the lowest clear local minimum from 390 to 750 nm, and its place is only rough.", "r²SCAN misplaces the f levels of La, so the transitions from or to them are unreliable.", "The lowest plasmon is taken as the first energy at which ε₁ rises through zero with an ε₂ under 2, or under 5 if that zero is sharp. The strongest peak of energy loss can lie far higher. Over 8 eV ε₁ often grazes zero, so the plasmon can be many eV wide, and another zero could have counted. Its energy hasn't been tested against measurement."], "values": {"unscreened_plasma_energy_of_free_electrons_eV": 3.39, "least_unscreened_plasma_energy_over_polarisations_eV": 2.71, "polarisation_of_plasmon_and_onset": "along a", "lowest_plasmon_eV": 13.22, "interband_onset_eV": null, "reflectance_percent": {"450 nm": 39, "550 nm": 36, "633 nm": 44, "650 nm": 47}, "permittivity_at_633_nm": {"ε1": -0.36, "ε2": 8.7}, "dip_in_reflectance": {"wavelength_nm": 530, "reflectance_percent": 36}, "interband_ε2": {"0.5 eV": 72, "0.75 eV": 45, "1 eV": 27, "1.25 eV": 19, "1.5 eV": 15, "2 eV": 8.5, "3 eV": 10, "5 eV": 7.7}, "plasmonic_quality_−ε1/ε2_at_633_nm": 0.04, "colour_CIELAB": {"L*": 68, "a*": 6, "b*": -1, "C*": 6}, "sunlight_absorbed_by_an_opaque_piece_percent": 47, "daylight_through_a_10_nm_film_percent": 44, "width_of_hyperbolic_range_eV": 0.0, "absorption_of_a_small_sphere_in_water_um2_per_um3": {"400 to 700 nm": 20, "700 to 1350 nm": 8.0}, "mean_interband_ε2_from_800_to_2500_nm": 33}, "structure": {"cell": {"a": 4.294, "b": 4.328, "c": 24.888}, "sites": [["La", "2a", 0, 0, 0], ["La", "4j", 0.5, 0, 0.3528], ["Pd", "4i", 0, 0, 0.2486], ["Pd", "4j", 0.5, 0, 0.0943], ["Ge", "4j", 0.5, 0, 0.1959], ["Si", "4i", 0, 0, 0.4516]], "relaxed_in": "r²SCAN", "starting_structure": "a calculated one from the Open Quantum Materials Database"}, "ground_state": {"method": "r²SCAN", "program": "dft", "energy_above_hull_meV_per_atom": 35, "magnetic_order": "none"}, "notes_on_the_results": {"notes": ["The free electrons' plasma energy is 3.39 eV (3.8 along a, 3.6 along b and 2.7 along c). The plasmon is given for light polarised along a, where the crystal conducts best. That polarisation's ε₁ first rises through zero at 1.53 eV, but with an ε₂ of 11 that is too damped to count as a plasmon. The lowest zero that is sharp, or has little loss, is the plasmon at 13.22 eV.", "Up to 8 eV, the mean ε₂ of the transitions between bands has a local peak of 11 at 2.6 eV. For light polarised along a, the ε₂ of the transitions between bands is already over 1 at 0.3 eV, the lowest energy that is looked at, so no onset is given. A clear window, in which it stays under 1 just above the plasmon, is looked for only where the plasmon lies under 5 eV.", "At 633 nm, by axis, ε is 3.7 + 9.0i along a, −0.21 + 10i along b and −4.5 + 6.8i along c. Depending on the polarisation, it reflects 35% along a, 43% along b and 55% along c, a contrast of 20 points.", "Between 0.5 and 5 eV, a small sphere of it in water absorbs with its most prominent peak at 2.02 eV, where its cross-section for each volume is 22 μm² per μm³ and ε is −3.1 + 6.7i for the polarisation that absorbs most. By 5 eV that cross-section has risen further, to 53. The sphere's plasmon needs ε₁ near −3.5 and a small ε₂.", "From 1.53 eV to 2.20 eV, ε₁ is negative for one polarisation and positive for another, and that is the widest of several such stretches. But to count as hyperbolic it has to be larger in size than ε₂ in both, and no such range is 0.05 eV wide. Within that stretch it comes nearest at 2.01 eV, where ε is 4.2 + 9.0i along a, 0.08 + 10i along b and −3.3 + 6.7i along c."]}, "run_times": {"this_property": ["r²SCAN single point with independent-particle optics (11 atoms, 256 k-points, 128-point k-mesh for the optics, 196 bands, k·p interpolation between the k-points): 4.0 min on 4 vCPUs (AMD EPYC)."]}}